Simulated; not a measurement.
{"series": "the step Si–Si + H₂ → Si–H + H–Si, at the O vacancy of amorphous SiO₂ in a stack of SiO₂ on the polar faces of 4H-SiC (model 3), by its depth at interface 1, the Si face, (0001), of 4H-SiC under SiO₂", "what_changes": "its depth, and with it the local bonds and strain, which differ from site to site", "about": "These values are gathered from the members' own records, and the series may have further members that aren't given here. A pair of members is compared in the methods that have both. The methods disagree on it if two put it in opposite orders, each by more than any stated margin, and it's otherwise too close to tell if one is within that margin. Signs are counted likewise. A percentage is null where the mean size is within the margin. Agreement between methods doesn't show that they're right.", "quantities": [{"quantity": "the barrier from the start, in eV", "methods_and_checks": ["Plane-wave PAW DFT, with waves that fade out about a cutoff of 510 eV and end at 561, the one k-point (¼, ¼, ¼) and 0.01 eV of Gaussian smearing. A learned potential proposed each route, and r²SCAN and HSE06 each relaxed its ends and its elastic band, unless a member's note says otherwise. The other hybrids are single points on HSE06's path, and the other functionals on r²SCAN's. Each member has its own lowest route, so the partner atoms can differ, as well as what the series changes. A route has a start and an end. Each is this route's own local minimum, with the reactants or the products side by side, and their lowest form can lie well under it. A site alone was relaxed once from the clean stack's structure, with no search for lower forms. Against 10 measured activation energies of H₂'s reaction with dangling bonds and of the H's loss, with zero-point terms, HSE06 was 0.35 eV off on average (16% of their size). That missed our marks, but beat predicting no change between like cases. The others' mean misses were: HISS 0.36 eV (17%), r²SCAN 0.39 eV (18%). At the Si and Ge of a channel, its barriers counted from H₂ in the gas were on average 0.33 eV too low (21%), and its energies to free an H atom 0.48 eV too high (18%). Some of the measured barriers count from H₂ dissolved in the oxide, which could move that first error by 0.1 eV (6%) either way. Those are all in Si, SiGe, SiC or SiO₂, and no other material's, passivant's or step's energy was checked."], "members": [{"member": "at a depth of 0.6 Å (O261, which was bonded to four O)", "HSE06": 2.66, "HISS": 2.8, "r²SCAN": 2.63, "r²SCAN+rVV10": 2.62, "RPBE": 2.77}, {"member": "at a depth of 1.9 Å (O265, which was bonded to four O)", "note": "In r²SCAN another route's start, with the reactants placed otherwise, lies 0.09 eV under this one's, so the barrier from there is that much higher.", "HSE06": 1.79, "HISS": 1.92, "r²SCAN": 1.73, "r²SCAN+rVV10": 1.73, "RPBE": 1.75}, {"member": "at a depth of 5.6 Å (O232, which was bonded to four O)", "note": "In HSE06 and r²SCAN an atom over 5 Å away moves by over 0.4 Å between the ends, so the energies may include a change in the stack itself.", "HSE06": 1.91, "HISS": 1.95, "r²SCAN": 1.93, "r²SCAN+rVV10": 1.94, "RPBE": 2.19}], "agreement": {"margin": 0.05, "all methods": {"on_each_member's_sign": {"agree": 3, "disagree": 0}, "on_each_pair's_order": {"agree": 2, "disagree": 0, "too_close_to_tell": 1}}, "HISS against HSE06": {"on_each_member's_sign": {"agree": 3, "disagree": 0}, "on_each_pair's_order": {"agree": 2, "disagree": 0, "too_close_to_tell": 1}, "mean_difference": 0.103, "mean_absolute_difference_as_percent_of_the_mean_size": 4.9, "mean_absolute_difference_in_changes_between_members_as_percent_of_their_mean_size": 11.5}, "r²SCAN against HSE06": {"on_each_member's_sign": {"agree": 3, "disagree": 0}, "on_each_pair's_order": {"agree": 3, "disagree": 0}, "mean_difference": -0.0233, "mean_absolute_difference_as_percent_of_the_mean_size": 1.7, "mean_absolute_difference_in_changes_between_members_as_percent_of_their_mean_size": 9.2}, "r²SCAN+rVV10 against HSE06": {"on_each_member's_sign": {"agree": 3, "disagree": 0}, "on_each_pair's_order": {"agree": 3, "disagree": 0}, "mean_difference": -0.0233, "mean_absolute_difference_as_percent_of_the_mean_size": 2.0, "mean_absolute_difference_in_changes_between_members_as_percent_of_their_mean_size": 10.3}, "RPBE against HSE06": {"on_each_member's_sign": {"agree": 3, "disagree": 0}, "on_each_pair's_order": {"agree": 3, "disagree": 0}, "mean_difference": 0.117, "mean_absolute_difference_as_percent_of_the_mean_size": 6.8, "mean_absolute_difference_in_changes_between_members_as_percent_of_their_mean_size": 36.8}}}, {"quantity": "the reverse barrier, in eV", "methods_and_checks": ["Plane-wave PAW DFT, with waves that fade out about a cutoff of 510 eV and end at 561, the one k-point (¼, ¼, ¼) and 0.01 eV of Gaussian smearing. A learned potential proposed each route, and r²SCAN and HSE06 each relaxed its ends and its elastic band, unless a member's note says otherwise. The other hybrids are single points on HSE06's path, and the other functionals on r²SCAN's. Each member has its own lowest route, so the partner atoms can differ, as well as what the series changes. A route has a start and an end. Each is this route's own local minimum, with the reactants or the products side by side, and their lowest form can lie well under it. A site alone was relaxed once from the clean stack's structure, with no search for lower forms. Against 10 measured activation energies of H₂'s reaction with dangling bonds and of the H's loss, with zero-point terms, HSE06 was 0.35 eV off on average (16% of their size). That missed our marks, but beat predicting no change between like cases. The others' mean misses were: HISS 0.36 eV (17%), r²SCAN 0.39 eV (18%). At the Si and Ge of a channel, its barriers counted from H₂ in the gas were on average 0.33 eV too low (21%), and its energies to free an H atom 0.48 eV too high (18%). Some of the measured barriers count from H₂ dissolved in the oxide, which could move that first error by 0.1 eV (6%) either way. Those are all in Si, SiGe, SiC or SiO₂, and no other material's, passivant's or step's energy was checked."], "members": [{"member": "at a depth of 0.6 Å (O261, which was bonded to four O)", "HSE06": 1.33, "HISS": 1.55, "r²SCAN": 1.29, "r²SCAN+rVV10": 1.27, "RPBE": 1.18}, {"member": "at a depth of 1.9 Å (O265, which was bonded to four O)", "note": "In r²SCAN another route's start, with the reactants placed otherwise, lies 0.09 eV under this one's, so the barrier from there is that much higher.", "HSE06": 2.64, "HISS": 2.94, "r²SCAN": 2.59, "r²SCAN+rVV10": 2.59, "RPBE": 2.28}, {"member": "at a depth of 5.6 Å (O232, which was bonded to four O)", "note": "In HSE06 and r²SCAN an atom over 5 Å away moves by over 0.4 Å between the ends, so the energies may include a change in the stack itself.", "HSE06": 3.41, "HISS": 3.73, "r²SCAN": 3.33, "r²SCAN+rVV10": 3.3, "RPBE": 3.06}], "agreement": {"margin": 0.05, "all methods": {"on_each_member's_sign": {"agree": 3, "disagree": 0}, "on_each_pair's_order": {"agree": 3, "disagree": 0}}, "HISS against HSE06": {"on_each_member's_sign": {"agree": 3, "disagree": 0}, "on_each_pair's_order": {"agree": 3, "disagree": 0}, "mean_difference": 0.28, "mean_absolute_difference_as_percent_of_the_mean_size": 11.4, "mean_absolute_difference_in_changes_between_members_as_percent_of_their_mean_size": 4.8}, "r²SCAN against HSE06": {"on_each_member's_sign": {"agree": 3, "disagree": 0}, "on_each_pair's_order": {"agree": 3, "disagree": 0}, "mean_difference": -0.0567, "mean_absolute_difference_as_percent_of_the_mean_size": 2.3, "mean_absolute_difference_in_changes_between_members_as_percent_of_their_mean_size": 1.9}, "r²SCAN+rVV10 against HSE06": {"on_each_member's_sign": {"agree": 3, "disagree": 0}, "on_each_pair's_order": {"agree": 3, "disagree": 0}, "mean_difference": -0.0733, "mean_absolute_difference_as_percent_of_the_mean_size": 3.0, "mean_absolute_difference_in_changes_between_members_as_percent_of_their_mean_size": 2.9}, "RPBE against HSE06": {"on_each_member's_sign": {"agree": 3, "disagree": 0}, "on_each_pair's_order": {"agree": 3, "disagree": 0}, "mean_difference": -0.287, "mean_absolute_difference_as_percent_of_the_mean_size": 11.7, "mean_absolute_difference_in_changes_between_members_as_percent_of_their_mean_size": 10.1}}}, {"quantity": "the reaction energy, in eV", "methods_and_checks": ["Plane-wave PAW DFT, with waves that fade out about a cutoff of 510 eV and end at 561, the one k-point (¼, ¼, ¼) and 0.01 eV of Gaussian smearing. A learned potential proposed each route, and r²SCAN and HSE06 each relaxed its ends and its elastic band, unless a member's note says otherwise. The other hybrids are single points on HSE06's path, and the other functionals on r²SCAN's. Each member has its own lowest route, so the partner atoms can differ, as well as what the series changes. A route has a start and an end. Each is this route's own local minimum, with the reactants or the products side by side, and their lowest form can lie well under it. A site alone was relaxed once from the clean stack's structure, with no search for lower forms. Against 10 measured activation energies of H₂'s reaction with dangling bonds and of the H's loss, with zero-point terms, HSE06 was 0.35 eV off on average (16% of their size). That missed our marks, but beat predicting no change between like cases. The others' mean misses were: HISS 0.36 eV (17%), r²SCAN 0.39 eV (18%). At the Si and Ge of a channel, its barriers counted from H₂ in the gas were on average 0.33 eV too low (21%), and its energies to free an H atom 0.48 eV too high (18%). Some of the measured barriers count from H₂ dissolved in the oxide, which could move that first error by 0.1 eV (6%) either way. Those are all in Si, SiGe, SiC or SiO₂, and no other material's, passivant's or step's energy was checked."], "members": [{"member": "at a depth of 0.6 Å (O261, which was bonded to four O)", "HSE06": 1.32, "HISS": 1.25, "r²SCAN": 1.34, "r²SCAN+rVV10": 1.35, "RPBE": 1.59}, {"member": "at a depth of 1.9 Å (O265, which was bonded to four O)", "note": "In r²SCAN another route's start, with the reactants placed otherwise, lies 0.09 eV under this one's, so the barrier from there is that much higher.", "HSE06": -0.85, "HISS": -1.02, "r²SCAN": -0.87, "r²SCAN+rVV10": -0.86, "RPBE": -0.53}, {"member": "at a depth of 5.6 Å (O232, which was bonded to four O)", "note": "In HSE06 and r²SCAN an atom over 5 Å away moves by over 0.4 Å between the ends, so the energies may include a change in the stack itself.", "HSE06": -1.49, "HISS": -1.78, "r²SCAN": -1.4, "r²SCAN+rVV10": -1.35, "RPBE": -0.87}], "agreement": {"margin": 0.05, "all methods": {"on_each_member's_sign": {"agree": 3, "disagree": 0}, "on_each_pair's_order": {"agree": 3, "disagree": 0}}, "HISS against HSE06": {"on_each_member's_sign": {"agree": 3, "disagree": 0}, "on_each_pair's_order": {"agree": 3, "disagree": 0}, "mean_difference": -0.177, "mean_absolute_difference_as_percent_of_the_mean_size": 14.5, "mean_absolute_difference_in_changes_between_members_as_percent_of_their_mean_size": 7.8}, "r²SCAN against HSE06": {"on_each_member's_sign": {"agree": 3, "disagree": 0}, "on_each_pair's_order": {"agree": 3, "disagree": 0}, "mean_difference": 0.03, "mean_absolute_difference_as_percent_of_the_mean_size": 3.6, "mean_absolute_difference_in_changes_between_members_as_percent_of_their_mean_size": 3.9}, "r²SCAN+rVV10 against HSE06": {"on_each_member's_sign": {"agree": 3, "disagree": 0}, "on_each_pair's_order": {"agree": 3, "disagree": 0}, "mean_difference": 0.0533, "mean_absolute_difference_as_percent_of_the_mean_size": 4.9, "mean_absolute_difference_in_changes_between_members_as_percent_of_their_mean_size": 5.3}, "RPBE against HSE06": {"on_each_member's_sign": {"agree": 3, "disagree": 0}, "on_each_pair's_order": {"agree": 3, "disagree": 0}, "mean_difference": 0.403, "mean_absolute_difference_as_percent_of_the_mean_size": 33.1, "mean_absolute_difference_in_changes_between_members_as_percent_of_their_mean_size": 12.5}}}, {"quantity": "the top's height over the separated reactants, with the site neutral, any molecule in the gas and any carrier at the band edge of 4H-SiC, in eV", "methods_and_checks": ["Plane-wave PAW DFT, with waves that fade out about a cutoff of 510 eV and end at 561, the one k-point (¼, ¼, ¼) and 0.01 eV of Gaussian smearing. A learned potential proposed each route, and r²SCAN and HSE06 each relaxed its ends and its elastic band, unless a member's note says otherwise. The other hybrids are single points on HSE06's path, and the other functionals on r²SCAN's. Each member has its own lowest route, so the partner atoms can differ, as well as what the series changes. A route has a start and an end. Each is this route's own local minimum, with the reactants or the products side by side, and their lowest form can lie well under it. A site alone was relaxed once from the clean stack's structure, with no search for lower forms. Against 10 measured activation energies of H₂'s reaction with dangling bonds and of the H's loss, with zero-point terms, HSE06 was 0.35 eV off on average (16% of their size). That missed our marks, but beat predicting no change between like cases. The others' mean misses were: HISS 0.36 eV (17%), r²SCAN 0.39 eV (18%). At the Si and Ge of a channel, its barriers counted from H₂ in the gas were on average 0.33 eV too low (21%), and its energies to free an H atom 0.48 eV too high (18%). Some of the measured barriers count from H₂ dissolved in the oxide, which could move that first error by 0.1 eV (6%) either way. Those are all in Si, SiGe, SiC or SiO₂, and no other material's, passivant's or step's energy was checked."], "members": [{"member": "at a depth of 0.6 Å (O261, which was bonded to four O)", "HSE06": 2.67, "HISS": 2.8, "r²SCAN": 2.59, "r²SCAN+rVV10": 2.49, "RPBE": 2.89}, {"member": "at a depth of 1.9 Å (O265, which was bonded to four O)", "note": "In r²SCAN another route's start, with the reactants placed otherwise, lies 0.09 eV under this one's, so the barrier from there is that much higher.", "HSE06": 1.91, "HISS": 2.02, "r²SCAN": 1.78, "r²SCAN+rVV10": 1.69, "RPBE": 2.07}, {"member": "at a depth of 5.6 Å (O232, which was bonded to four O)", "note": "In HSE06 and r²SCAN an atom over 5 Å away moves by over 0.4 Å between the ends, so the energies may include a change in the stack itself.", "HSE06": 1.94, "HISS": 1.96, "r²SCAN": 1.91, "r²SCAN+rVV10": 1.83, "RPBE": 2.34}], "agreement": {"margin": 0.05, "all methods": {"on_each_member's_sign": {"agree": 3, "disagree": 0}, "on_each_pair's_order": {"agree": 2, "disagree": 1}}, "HISS against HSE06": {"on_each_member's_sign": {"agree": 3, "disagree": 0}, "on_each_pair's_order": {"agree": 2, "disagree": 0, "too_close_to_tell": 1}, "mean_difference": 0.0867, "mean_absolute_difference_as_percent_of_the_mean_size": 4.0, "mean_absolute_difference_in_changes_between_members_as_percent_of_their_mean_size": 14.5}, "r²SCAN against HSE06": {"on_each_member's_sign": {"agree": 3, "disagree": 0}, "on_each_pair's_order": {"agree": 2, "disagree": 0, "too_close_to_tell": 1}, "mean_difference": -0.08, "mean_absolute_difference_as_percent_of_the_mean_size": 3.7, "mean_absolute_difference_in_changes_between_members_as_percent_of_their_mean_size": 13.2}, "r²SCAN+rVV10 against HSE06": {"on_each_member's_sign": {"agree": 3, "disagree": 0}, "on_each_pair's_order": {"agree": 2, "disagree": 0, "too_close_to_tell": 1}, "mean_difference": -0.17, "mean_absolute_difference_as_percent_of_the_mean_size": 7.8, "mean_absolute_difference_in_changes_between_members_as_percent_of_their_mean_size": 14.5}, "RPBE against HSE06": {"on_each_member's_sign": {"agree": 3, "disagree": 0}, "on_each_pair's_order": {"agree": 2, "disagree": 0, "too_close_to_tell": 1}, "mean_difference": 0.26, "mean_absolute_difference_as_percent_of_the_mean_size": 12.0, "mean_absolute_difference_in_changes_between_members_as_percent_of_their_mean_size": 31.6}}}]}